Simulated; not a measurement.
{"formula": "NaCrF4", "space_group": "P2_1/c", "property": "effective masses", "method": {"name": "r²SCAN+U without spin–orbit coupling or phonons, as the bare bands' conductivity masses, averaged over each edge's carriers at 300 K", "program": "The DFT code and BoltzTraP2 26.3.1"}, "notes": ["A carrier's mass is the harmonic mean over directions.", "The distance to the next band is the least at one k-point, among the states within 0.1 eV of the edge.", "The moments are held in their order, which a real crystal may have lost at 300 K. Another order, even of nearly the same energy, can halve or double a heavy mass.", "Values are capped at 50 mₑ. A heavier mass is only rough, and the interpolation's noise can make it far too light.", "These masses can depend strongly on the U, and with the same U two codes differed by a quarter in one of our tests. Real carriers in such a crystal may hop as small polarons, which are left out.", "Coordinates of k are in the reciprocal axes of the conventional cell.", "The remaining notes are on the crystal's structure and ground state.", "A crystal with this formula and space group has been made, but this one began from another, predicted structure, and needn't have the same arrangement of atoms.", "In our tests on five chlorides and bromides, the gap in r²SCAN with a U was up to 1.5 eV too narrow. We have tested no fluoride, whose gap may be several eV too narrow.", "r²SCAN+U can choose the wrong magnetic order, or give one to a crystal that really has none."], "caution": "Some of these results are doubtful; see the notes after them.", "structure": {"cell": {"a": 5.921, "b": 4.831, "c": 5.515, "beta": 108.74}, "sites": [["Na", "2a", 0, 0, 0], ["Cr", "2d", 0.5, 0, 0.5], ["F", "4e", 0.1944, 0.1537, 0.3964], ["F", "4e", 0.3879, 0.7204, 0.6883]], "relaxed_in": "r²SCAN+U (U = 1 eV on Cr)", "starting_structure": "a calculated one from the Alexandria database"}, "values": {"electron_mass_mₑ": 2.4, "electron_masses_by_direction_mₑ": {"along c": 1.5, "along b": 1.6, "normal to the bc plane": "over 50"}, "electron_density_of_states_mass_mₑ": 5.0, "effective_density_of_conduction_states_at_300_K_per_cm3": 2.8e+20, "conduction_bottom_at": "zone-boundary point k = (0.5, 0, 0)", "distance_to_the_next_conduction_band_of_its_spin_eV": 0.81, "hole_mass_mₑ": 23, "hole_masses_by_direction_mₑ": {"along a": 8.2, "normal to the ab plane": "over 50", "along b": "over 50"}, "hole_density_of_states_mass_mₑ": 27, "effective_density_of_valence_states_at_300_K_per_cm3": 3.6e+21, "valence_top_at": "zone-boundary point k = (0.5, 0, −0.5)", "distance_to_the_next_valence_band_of_its_spin_eV": 0.02}, "ground_state": {"method": "r²SCAN+U", "program": "dft", "energy_above_hull_meV_per_atom": 10, "magnetic_order": "antiferromagnetic"}, "notes_on_the_results": {"notes": ["Electrons, whose edge lies at the zone-boundary point k = (0.5, 0, 0): 1.54 mₑ along c, 1.65 along b and 7600 normal to the bc plane, with a harmonic mean of 2.39. Their density-of-states mass, with all bands and valleys, is 4.96 mₑ. At the edge's own wavevector, the next band of its spin lies 0.86 eV higher. Among the states within 0.1 eV of the edge, that vertical distance falls to about 0.81 eV.", "The valence band comes within 0.02 eV of its top at the zone-boundary point k = (0.5, 0, 0) too.", "Holes, whose edge lies at the zone-boundary point k = (0.5, 0, −0.5): 8.17 mₑ along a, 190 normal to the ab plane and 240 along b, with a harmonic mean of 22.7. Their band comes within 0.02 eV of that edge at the zone-boundary point k = (0.5, 0, 0), where the gap counts as direct. Their density-of-states mass, with all bands and valleys, is 27.2 mₑ. At the edge's own wavevector, the next band of its spin lies 0.15 eV lower. Among the states within 0.1 eV of the edge, that vertical distance falls to about 0.02 eV.", "The remaining notes are on the crystal's structure and ground state.", "The crystal lies 10 meV per atom above another structure of this formula, a measured one (COD 1536792) in space group P2_1/c too but with its atoms arranged differently."], "on_the_method": {"known_error": "We have no test on magnets or on bands as narrow as its holes', whose masses depend strongly on the functional and the U, and whose real carriers often hop as small polarons."}}, "run_times": {"this_property": ["r²SCAN+U single point with band energies, 5 runs (12 atoms, 256 k-points, spin-polarised): from 30 s (bands at 170 k-points) to 56 s (bands at 320 k-points) on 16 vCPUs (Intel Xeon), summing to 3.1 min.", "BoltzTraP2, band interpolation and Boltzmann transport (12 atoms, 8 bands, 692 irreducible k-points): 18 s on 4 vCPUs (AMD EPYC).", "Together these used 51 vCPU-minutes."]}}